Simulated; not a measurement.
{"formula": "La3AgSnSe7", "space_group": "P6_3", "property": "lattice thermal conductivity", "of": {"temperature_K": 300}, "method": {"name": "the phonons' Boltzmann equation with three-phonon, four-phonon and isotope scattering, and wave-like tunnelling between branches, on forces from r²SCAN+rVV10", "program": "The DFT code, phono3py 4.13 and FourPhonon 1.3, with our own scripts for the force constants", "known_error": "In our test of r²SCAN near 300 K on 44 crystals that are bonded in three dimensions, it lay typically 13% above single crystals' measured values and 50% above polycrystals', and one in ten was off by a factor of 2."}, "notes": ["The crystal is taken as perfectly ordered, and any mixing of its elements on one kind of site, as in a solid solution, would usually lower the conductivity, and greatly if their masses differ widely.", "The conductivity is a mean over directions, for the perfect lattice as it is at 0 K, whether or not that survives to this temperature.", "The force constants were fitted to the forces in 58 randomly displaced supercells, with Born charges found by perturbation theory with r²SCAN.", "The strongest bonds set the cubic forces' share, which says little of a loosely held atom.", "The carriers' medians are weighted by the heat that each mode carries, and that of the free path needn't be the product of the other two. These medians follow whichever modes still carry the heat, so more scattering can raise them.", "Branches are counted from the lowest at each wavevector.", "The phonons' mesh has 275 wavevectors, and a listed mode's share of the heat is that of all its equivalent wavevectors together. The modes nearest Γ also stand for the longer waves that the mesh misses, so their shares, and those of the lowest frequencies, depend on the mesh.", "Tunnelling between branches is in the conductivity, and is left out of the shares of the heat and of the medians.", "An element's sites are numbered in the order in which the structure lists them.", "Wavevectors q are in the reciprocal axes of the conventional cell.", "The values leave out spin–orbit coupling.", "The remaining notes are on the crystal's structure and ground state.", "r²SCAN+rVV10 puts Cu's and Ag's filled d levels too high, so such a compound's gap is typically 0.6 to 1.1 eV too narrow, and can close."], "values": {"conductivity_W_per_m_K": 1.2, "conductivity_by_axis_W_per_m_K": {"a": 1.0, "b": 1.0, "c": 1.5}, "isotopically_pure_conductivity_W_per_m_K": 1.2, "conductivity_in_100_nm_grains_W_per_m_K": 0.88, "conductivity_by_axis_within_one_100_nm_grain_W_per_m_K": {"a": 0.76, "b": 0.76, "c": 1.1}, "frequency_below_which_heat_is_carried_in_100_nm_grains_cm-1": {"50%": 38, "90%": 89}, "percent_of_heat_by_the_lowest_three_branches_in_100_nm_grains": 59, "lattice_thermal_diffusivity_mm2_per_s": 0.77, "isochoric_heat_capacity_MJ_per_m3_K": 1.51, "heat_carriers": {"median_free_path_nm": 24, "median_speed_km_per_s": 1.8, "median_lifetime_ps": 14, "percent_of_heat_capacity_that_carries_half_the_heat": 0.71}, "frequency_below_which_heat_is_carried_cm-1": {"50%": 31, "90%": 75}, "percent_of_heat_by_frequency_cm-1": {"0 to 20": 29, "20 to 40": 35, "40 to 60": 22, "60 to 80": 5, "80 to 100": 4, "100 to 120": 2, "over 120": 3}, "percent_of_heat_by_branch": {"1": 22, "2": 33, "3": 12, "4": 7, "5": 4, "6": 4, "7 to 72": 18}, "modes_that_carry_the_most_heat": [{"branch": 2, "at": "q = (1/5, 0, 1/11)", "equivalent_wavevectors": 12, "frequency_cm-1": 19, "speed_km_per_s": 2.0, "lifetime_ps": 34, "percent_of_heat": 6.6}, {"branch": 1, "at": "q = (1/5, 0, 0)", "equivalent_wavevectors": 6, "frequency_cm-1": 15, "speed_km_per_s": 2.1, "lifetime_ps": 46, "percent_of_heat": 5.7}, {"branch": 2, "at": "q = (1/5, 0, 0)", "equivalent_wavevectors": 6, "frequency_cm-1": 16, "speed_km_per_s": 2.0, "lifetime_ps": 46, "percent_of_heat": 5.5}, {"branch": 3, "at": "q = (1/5, 0, 0)", "equivalent_wavevectors": 6, "frequency_cm-1": 26, "speed_km_per_s": 3.0, "lifetime_ps": 18, "percent_of_heat": 4.5}, {"branch": 1, "at": "q = (1/5, 0, 1/11)", "equivalent_wavevectors": 12, "frequency_cm-1": 16, "speed_km_per_s": 1.8, "lifetime_ps": 23, "percent_of_heat": 3.4}, {"branch": 2, "at": "q = (1/5, 0, 2/11)", "equivalent_wavevectors": 12, "frequency_cm-1": 25, "speed_km_per_s": 1.9, "lifetime_ps": 22, "percent_of_heat": 3.0}, {"branch": 2, "at": "q = (0, 0, 1/11)", "equivalent_wavevectors": 2, "frequency_cm-1": 11, "speed_km_per_s": 2.1, "lifetime_ps": 110, "percent_of_heat": 2.9}, {"branch": 1, "at": "q = (0, 0, 1/11)", "equivalent_wavevectors": 2, "frequency_cm-1": 10, "speed_km_per_s": 2.2, "lifetime_ps": 94, "percent_of_heat": 2.8}], "heat_capacity_weighted_anharmonic_linewidth_percent_of_frequency": 1.9, "cubic_forces_at_classical_thermal_displacements_percent_of_harmonic": 19, "four_phonon_percent_of_heat_carrying_phonons_scattering": 9, "tunnelling_percent_of_conductivity": 14}, "structure": {"cell": {"a": 10.839, "c": 6.26}, "sites": [["Ag", "2a", 0, 0, 0], ["La", "6c", 0.1347, 0.3576, 0.4409], ["Sn", "2b", "1/3", "2/3", 0.8586], ["Se", "2b", "1/3", "2/3", 0.2558], ["Se", "6c", 0.0886, 0.5734, 0.6914], ["Se", "6c", 0.1037, 0.2691, 0.9628]], "relaxed_in": "r²SCAN+rVV10", "starting_structure": "a calculated one from the Materials Project"}, "ground_state": {"method": "r²SCAN+rVV10", "program": "dft", "energy_above_hull_meV_per_atom": 0, "magnetic_order": "none"}, "notes_on_the_results": {"notes": ["The conductivity would be 13% higher without four-phonon scattering, and unchanged in the relaxation-time approximation.", "Our own correction for the longest sound waves, which phono3py's mesh samples poorly, gives 13% of the conductivity.", "The grains' walls are taken to scatter every phonon. The conductivity in grains includes 0.16 W/(m K) of tunnelling, which was calculated again with the walls' scattering added to the modes' widths. The values by axis within one grain include tunnelling.", "Tunnelling isn't calculated again for the mean values without four-phonon scattering and with one isotope of each element, but is held at 0.16 W/(m K).", "By the fitted force constants, the lowest optical mode at Γ is 31 cm⁻¹, moving the atoms mostly along c, with 81% of its kinetic energy on Ag and 10% on La; and the lowest mode of the waves that double the cell, at M, is 27 cm⁻¹, moving the atoms mostly along c, with 82% of its kinetic energy on Ag and 12% on Se (10% on Se3). Under 40 cm⁻¹ the fit can be off by tens of cm⁻¹, and can hide a weak instability. A mode can be low because its atoms are heavy, so these shares needn't show which atom is held most loosely.", "A separate calculation of its harmonic spectrum, by frozen waves, found no imaginary mode at its own wavevectors."]}, "run_times": {"this_property": ["Drawing of randomly displaced supercells: 2 s on 4 vCPUs (AMD EPYC).", "r²SCAN+rVV10 single point, 62 runs: from 19 s (72 atoms, 3 k-points) to 93 s (120 atoms, 2×2×2 k-mesh) on 16 vCPUs (AMD EPYC), summing to 40 min.", "r²SCAN DFPT permittivity and Born charges with their ground state (24 atoms, 45 k-points, further k-points of its own for the field's response): 2.8 min on 16 vCPUs (AMD EPYC).", "phono3py and FourPhonon, phonon Boltzmann transport with three-phonon scattering and randomly sampled four-phonon processes, after a fit of force constants to given forces (24 atoms, 275 three-phonon q-points): 4.5 min on 16 vCPUs (AMD EPYC).", "Together these used 13 vCPU-hours."]}}